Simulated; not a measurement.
{"formula": "Ba2BiSbTe5", "space_group": "Cmc2_1", "property": "band gap", "method": {"name": "HSE06, without phonons or spin–orbit coupling, but for the values that name the coupling", "program": "dft", "known_error": "In our tests HSE06 closed several narrow gaps, of up to 0.3 eV, and an optical one of 0.75 eV. A zero can also be false where the real crystal has a lower symmetry."}, "notes": ["The calculation keeps the crystal's symmetry, so it could miss a gap that needs orbitals or charges to order, or atoms to pair."], "caution": "The crystal's structure or ground state is in some doubt; see the notes after the results.", "values": {"band_gap_eV": 0.0, "band_gap_with_spin_orbit_eV": 0.0}, "structure": {"cell": {"a": 4.685, "b": 19.94, "c": 14.413}, "sites": [["Ba", "4a", 0, 0.1055, 0], ["Ba", "4a", 0, 0.1337, 0.3686], ["Bi", "4a", 0, 0.2157, 0.6548], ["Sb", "4a", 0, 0.4559, 0.2328], ["Te", "4a", 0, 0.0589, 0.6087], ["Te", "4a", 0, 0.2771, 0.012], ["Te", "4a", 0, 0.3215, 0.308], ["Te", "4a", 0, 0.3676, 0.6837], ["Te", "4a", 0, 0.4898, 0.9233]], "relaxed_in": "r²SCAN+rVV10", "starting_structure": "a calculated one from the Alexandria database"}, "ground_state": {"method": "r²SCAN+rVV10", "program": "dft", "energy_above_hull_meV_per_atom": 54, "band_gap_eV": 0.0, "band_gap_with_spin_orbit_eV": 0.0, "magnetic_order": "none"}, "notes_on_the_results": {"notes": ["The valence and conduction bands overlap, by at least 0.09 eV.", "When HSE06 is made self-consistent with spin–orbit coupling, any gap is still under 0.05 eV.", "The remaining notes are on the crystal's structure and ground state.", "The ground state's bands, in r²SCAN+rVV10, touch or overlap only slightly, and that functional can close a real gap.", "Spin–orbit coupling takes the ground state's density of states at the Fermi level from 0.08 to 0.17 per eV per atom."]}, "run_times": {"this_property": ["HSE06 single point with band energies (18 atoms, 24 k-points, bands at 5 k-points): 83 s on 32 vCPUs (Intel Xeon).", "HSE06+SOC single point (18 atoms, 24 k-points): 7.3 min on 32 vCPUs (Intel Xeon).", "Together these used 4.6 vCPU-hours."]}}